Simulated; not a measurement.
{"formula": "Zr4TiSiSb2", "space_group": "I4/mcm", "property": "optical response and colour of a metal", "method": {"name": "r²SCAN", "program": "dft", "known_error": "In our tests on 21 metals, its reflectance near 633 nm missed the measured one by 4 percentage points in the median, but by 19 to 28 in copper, TiN and AuAl₂, and in an earlier test by 38 in VN."}, "notes": ["The spectrum is that of independent particles, without local fields or spin–orbit coupling. The free electrons' damping isn't calculated, but taken as 0.1 eV. The transitions between bands are smeared by 0.1 eV, and their lifetimes, which would smooth peaks and dips, are left out.", "A reflectance is a flat surface's at normal incidence, and the colour is that of its mirror reflection in daylight. They and ε are means over polarisations. The film is free-standing and has that mean ε, and the sunlight is AM1.5G. The sphere is far smaller than the wavelength, and a value for a range is a mean over photon energy. The dip is the lowest clear local minimum from 390 to 750 nm, and its place is only rough.", "The lowest plasmon is taken as the first energy at which ε₁ rises through zero with an ε₂ under 2, or under 5 if that zero is sharp. The strongest peak of energy loss can lie far higher. Over 8 eV ε₁ often grazes zero, so the plasmon can be many eV wide, and another zero could have counted. Its energy hasn't been tested against measurement."], "values": {"unscreened_plasma_energy_of_free_electrons_eV": 2.43, "least_unscreened_plasma_energy_over_polarisations_eV": 1.98, "polarisation_of_plasmon_and_onset": "along c", "lowest_plasmon_eV": 17.67, "interband_onset_eV": null, "reflectance_percent": {"450 nm": 39, "550 nm": 43, "633 nm": 48, "650 nm": 50}, "permittivity_at_633_nm": {"ε1": 0.31, "ε2": 15}, "dip_in_reflectance": {"wavelength_nm": 440, "reflectance_percent": 39}, "interband_ε2": {"0.5 eV": 59, "0.75 eV": 47, "1 eV": 38, "1.25 eV": 28, "1.5 eV": 22, "2 eV": 14, "3 eV": 13, "5 eV": 12}, "colour_CIELAB": {"L*": 72, "a*": 2, "b*": 5, "C*": 5}, "sunlight_absorbed_by_an_opaque_piece_percent": 47, "daylight_through_a_10_nm_film_percent": 33, "width_of_hyperbolic_range_eV": 0.0, "absorption_of_a_small_sphere_in_water_um2_per_um3": {"400 to 700 nm": 15, "700 to 1350 nm": 5.8}, "mean_interband_ε2_from_800_to_2500_nm": 37}, "structure": {"cell": {"a": 10.973, "c": 5.37}, "sites": [["Zr", "16k", 0.0781, 0.2089, 0], ["Ti", "4b", 0, 0.5, 0.25], ["Si", "4a", 0, 0, 0.25], ["Sb", "8h", 0.1564, 0.6564, 0]], "relaxed_in": "r²SCAN", "starting_structure": "a calculated one, made by putting other elements into a structure from the Materials Project or the Crystallography Open Database and relaxing it with the learned potential PET-OMat"}, "ground_state": {"method": "r²SCAN", "program": "dft", "energy_above_hull_meV_per_atom": 0, "magnetic_order": "none"}, "notes_on_the_results": {"notes": ["The free electrons' plasma energy is 2.43 eV (2.0 across c and 3.1 along c). The plasmon is given for light polarised along c, where the crystal conducts best. That polarisation's ε₁ first rises through zero at 1.65 eV, but with an ε₂ of 16 that is too damped to count as a plasmon. The lowest zero that is sharp, or has little loss, is the plasmon at 17.67 eV.", "For light polarised along c, the ε₂ of the transitions between bands is already over 1 at 0.3 eV, the lowest energy that is looked at, so no onset is given. A clear window, in which it stays under 1 just above the plasmon, is looked for only where the plasmon lies under 5 eV.", "The absorption of a small sphere of it in water has no strong, clear peak between 0.5 and 5 eV, but rises to 38 μm² per μm³ by 5 eV. The sphere's plasmon needs ε₁ near −3.5 and a small ε₂.", "From 5.21 eV to 6.67 eV, ε₁ is negative for one polarisation and positive for another, and that is the widest of several such stretches. But to count as hyperbolic it has to be larger in size than ε₂ in both, and no such range is 0.05 eV wide. Within that stretch it comes nearest at 5.52 eV, where ε is 1.4 + 10i across c and −2.0 + 11i along c."]}, "run_times": {"this_property": ["r²SCAN single point with independent-particle optics (16 atoms, 180 k-points, 90-point k-mesh for the optics, 238 bands, k·p interpolation between the k-points): 2.1 min on 4 vCPUs (AMD EPYC)."]}}